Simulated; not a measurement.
{"formula": "Tl5PaS5", "space_group": "C2/m", "property": "electric field gradients and quadrupole couplings", "method": {"name": "r²SCAN+rVV10", "program": "dft", "known_error": "In our tests on 74 crystals, 83 quadrupole couplings of various elements lay typically 10% from the measured ones, and within 25% four times in five, though small ones can be far off."}, "notes": ["The gradients are for atoms at rest. Vzz is the tensor's principal value of largest size. A coupling is the size of eQVzz/h, for the isotope's tabulated quadrupole moment Q (Stone, IAEA, INDC(NDS)-0833, 2021). A site's number counts its element's sites in the structure's order. The gradients are calculated with harder PAW data than usual, which can change the gradients at elements other than Pa by about a tenth.", "Spin–orbit coupling is left out, which can move the gradients at and beside Tl and Pa. In our tests it moved some heavy elements' by next to nothing, and Bi's in Bi₂Se₃ by over half.", "The remaining notes are on the crystal's structure and ground state.", "Few compounds of Pa have been made, so a missing competing phase is likelier than usual.", "The gap in r²SCAN+rVV10 is typically 20 to 30% too narrow, by our tests.", "With spin–orbit coupling a gap in r²SCAN+rVV10 is usually too narrow, so it needn't be nearer the real one than the gap without."], "structure": {"cell": {"a": 13.668, "b": 5.731, "c": 8.911, "beta": 114.21}, "sites": [["Tl", "2a", 0, 0, 0], ["Tl", "4i", 0.2941, 0, 0.1932], ["Tl", "4i", 0.3552, 0, 0.7083], ["Pa", "2c", 0, 0, 0.5], ["S", "2d", 0, 0.5, 0.5], ["S", "4i", 0.1358, 0, 0.802], ["S", "4i", 0.1587, 0, 0.4073]], "relaxed_in": "r²SCAN+rVV10", "starting_structure": "a calculated one from the Alexandria database"}, "values": {"sites": {"Tl1": {"Vzz_1e21_V_per_m2": -25.6, "asymmetry": 0.68}, "Tl2": {"Vzz_1e21_V_per_m2": 13.8, "asymmetry": 0.28}, "Tl3": {"Vzz_1e21_V_per_m2": 13.9, "asymmetry": 0.41}, "Pa": {"Vzz_1e21_V_per_m2": 36.1, "asymmetry": 0.23, "Vzz_axis": "along b (towards a neighbouring S)"}, "S1": {"Vzz_1e21_V_per_m2": 1.05, "asymmetry": 0.66, "isotope": "33S", "quadrupole_coupling_size_MHz": 1.77, "highest_NQR_line_MHz": 0.946}, "S2": {"Vzz_1e21_V_per_m2": -3.88, "asymmetry": 0.5, "isotope": "33S", "quadrupole_coupling_size_MHz": 6.5, "highest_NQR_line_MHz": 3.39}, "S3": {"Vzz_1e21_V_per_m2": -2.7, "asymmetry": 0.35, "isotope": "33S", "quadrupole_coupling_size_MHz": 4.54, "highest_NQR_line_MHz": 2.31}}}, "ground_state": {"method": "r²SCAN+rVV10", "program": "dft", "energy_above_hull_meV_per_atom": 21, "magnetic_order": "none"}, "run_times": {"this_property": ["r²SCAN+rVV10 single point with electric field gradients (11 atoms, 135 k-points, 800 eV cutoff): 65 s on 16 vCPUs (Intel Xeon)."]}}